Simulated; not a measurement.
{"formula": "Cs2AgBiBr6", "space_group": "Fm-3m", "property": "the elastic constants, and the bulk, shear and Young's moduli", "method": {"name": "small strains, starting from the crystal as relaxed in rVV10", "program": "VASP 6.6.1", "run_in": "rVV10", "as_run": ["VASP strained the relaxed crystal, in rVV10."], "in_general": "The cell is strained slightly along each independent direction, its atoms are relaxed, and the elastic constants are read from the stresses, in the ground state's own method and magnetic order. The moduli are Hill's means for a dense polycrystal at 0 K. They say how a perfect crystal gives at first, and nothing of when it yields or breaks. Our DFT code, VASP or ABINIT gives the forces and stresses, and our own scripts fit the constants to them. Outside our DFT code they also relax the atoms, and they correct VASP's stress for its cutoff."}, "notes": ["VASP strained the relaxed crystal, in rVV10."], "values": {"bulk_modulus_in_GPa": 26, "shear_modulus_in_GPa": 9, "Young's_modulus_in_GPa": 25}, "structure": {"cell": {"a": 11.375}, "sites": [["Cs", "8c", 0.25, 0.25, 0.25], ["Ag", "4a", 0, 0, 0], ["Bi", "4b", 0.5, 0.5, 0.5], ["Br", "24e", 0.2467, 0, 0]], "relaxed_in": "rVV10", "starting_structure": "a calculated one from the Materials Project"}, "notes_on_the_results": {"notes": ["Elastic constants in GPa (atoms relaxed under strains of about 1%): C₁₁ = 46.3, C₁₂ = 16.1, C₄₄ = 6.8.", "A polycrystal, by Hill's mean: bulk modulus 26.2 GPa, shear modulus 9.4 GPa, Young's modulus 25.2 GPa, Poisson's ratio 0.34."]}, "run_times": {"this_calculation": ["The learned potential PET-OMat, finite-difference Hessian to precondition DFT's relaxation, 2 runs (10 atoms): 10 s each on 4 vCPUs (AMD EPYC).", "VASP, rVV10 relaxation in a fixed cell for the elastic constants, 2 runs (10 atoms, 4×4×4 k-mesh, 3 steps): 3.6 to 4.0 min each on 16 vCPUs.", "Together these used 2.0 vCPU-hours."]}}